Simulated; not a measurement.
{"formula": "CaNi2Al5", "space_group": "Immm", "property": "optical response and colour of a metal", "method": {"name": "r²SCAN", "program": "dft", "known_error": "In our tests on 21 metals, its reflectance near 633 nm missed the measured one by 4 percentage points in the median, but by 19 to 28 in copper, TiN and AuAl₂, and in an earlier test by 38 in VN."}, "notes": ["The spectrum is that of independent particles, without local fields or spin–orbit coupling. The free electrons' damping isn't calculated, but taken as 0.1 eV. The transitions between bands are smeared by 0.1 eV, and their lifetimes, which would smooth peaks and dips, are left out.", "A reflectance is a flat surface's at normal incidence, and the colour is that of its mirror reflection in daylight. They and ε are means over polarisations. The film is free-standing and has that mean ε, and the sunlight is AM1.5G. The sphere is far smaller than the wavelength, and a value for a range is a mean over photon energy. The dip is the lowest clear local minimum from 390 to 750 nm, and its place is only rough.", "The lowest plasmon is taken as the first energy at which ε₁ rises through zero with an ε₂ under 2, or under 5 if that zero is sharp. The strongest peak of energy loss can lie far higher. Over 8 eV ε₁ often grazes zero, so the plasmon can be many eV wide, and another zero could have counted. Its energy hasn't been tested against measurement."], "values": {"unscreened_plasma_energy_of_free_electrons_eV": 4.83, "least_unscreened_plasma_energy_over_polarisations_eV": 4.53, "polarisation_of_plasmon_and_onset": "along a", "lowest_plasmon_eV": 14.91, "interband_onset_eV": null, "reflectance_percent": {"450 nm": 52, "550 nm": 53, "633 nm": 51, "650 nm": 51}, "permittivity_at_633_nm": {"ε1": 1.1, "ε2": 19}, "dip_in_reflectance": {"wavelength_nm": 600, "reflectance_percent": 51}, "interband_ε2": {"0.5 eV": 57, "0.75 eV": 44, "1 eV": 37, "1.25 eV": 24, "1.5 eV": 16, "2 eV": 18, "3 eV": 18, "5 eV": 6.6}, "colour_CIELAB": {"L*": 77, "a*": -2, "b*": 0, "C*": 2}, "sunlight_absorbed_by_an_opaque_piece_percent": 39, "daylight_through_a_10_nm_film_percent": 23, "width_of_hyperbolic_range_eV": 0.0, "absorption_of_a_small_sphere_in_water_um2_per_um3": {"400 to 700 nm": 14, "700 to 1350 nm": 6.1}, "mean_interband_ε2_from_800_to_2500_nm": 35}, "structure": {"cell": {"a": 3.928, "b": 7.077, "c": 9.575}, "sites": [["Ca", "2a", 0, 0, 0], ["Ni", "4j", 0.5, 0, 0.2625], ["Al", "2d", 0.5, 0, 0.5], ["Al", "8l", 0, 0.1894, 0.3391]], "relaxed_in": "r²SCAN", "starting_structure": "a calculated one, made by putting other elements into a structure from the Materials Project or the Crystallography Open Database and relaxing it with the learned potential PET-OMat"}, "ground_state": {"method": "r²SCAN", "program": "dft", "energy_above_hull_meV_per_atom": 24, "magnetic_order": "none"}, "notes_on_the_results": {"notes": ["The free electrons' plasma energy is 4.83 eV (5.4 along a, 4.6 along b and 4.5 along c). The plasmon is given for light polarised along a, where the crystal conducts best. That polarisation's ε₁ first rises through zero at 1.80 eV, but with an ε₂ of 13 that is too damped to count as a plasmon. The lowest zero that is sharp, or has little loss, is the plasmon at 14.91 eV.", "For light polarised along a, the ε₂ of the transitions between bands is already over 1 at 0.3 eV, the lowest energy that is looked at, so no onset is given. A clear window, in which it stays under 1 just above the plasmon, is looked for only where the plasmon lies under 5 eV.", "At 633 nm, by axis, ε is 2.0 + 15i along a, −0.97 + 15i along b and 2.3 + 25i along c. Depending on the polarisation, it reflects 47% along a, 51% along b and 56% along c, a contrast of 9 points.", "The absorption of a small sphere of it in water has no strong, clear peak between 0.5 and 5 eV, but rises to 80 μm² per μm³ by 5 eV. The sphere's plasmon needs ε₁ near −3.5 and a small ε₂.", "From 2.07 eV to 2.55 eV, ε₁ is negative for one polarisation and positive for another, and that is the widest of several such stretches. But to count as hyperbolic it has to be larger in size than ε₂ in both, and no such range is 0.05 eV wide. Within that stretch it comes nearest at 2.32 eV, where ε is 4.4 + 20i along a, 0.64 + 17i along b and −4.6 + 21i along c."]}, "run_times": {"this_property": ["r²SCAN single point with independent-particle optics (8 atoms, 540 k-points, 270-point k-mesh for the optics, 88 bands, k·p interpolation between the k-points): 79 s on 4 vCPUs (AMD EPYC)."]}}